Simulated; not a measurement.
{"formula": "LiN3", "space_group": "C2/m", "property": "large polarons", "method": {"name": "r²SCAN, by Fröhlich's model and Feynman's solution of it, from the band masses, the Born charges and the vibrations at Γ", "program": "dft", "known_error": "In our tests on six simple semiconductors and halides, the electrons' coupling lay within 20% of the value that follows from measurements in five (listed by Devreese, arXiv:cond-mat/0004497) and was half of it in CuCl (whose measured phonon we took from memory), and holes, edges of d or f bands and compounds of Pb, Bi or Po weren't tested."}, "notes": ["Masses are in electron masses, at the polar phonons' energy from each band edge, and α is the Fröhlich coupling. The model leaves out short-range forces, which can trap a carrier whatever its α.", "Here k is in the reciprocal vectors of the cell that is given.", "The remaining notes are on the crystal's structure and ground state.", "r²SCAN makes azides too stable beside N₂. So an azide can seem stable though the real one would release energy by giving off N₂.", "The gap in r²SCAN is typically 20 to 30% too narrow, by our tests."], "caution": "Some of these results are doubtful; see the notes after them.", "values": {"electron_frohlich_coupling": 5.67, "electron_polaron_binding_meV": null, "electron_polaron_mass_m_e": null, "hole_frohlich_coupling": 6.5, "hole_polaron_binding_meV": null, "hole_polaron_mass_m_e": null, "mean_longitudinal_polar_phonon_meV": 57}, "structure": {"cell": {"a": 5.541, "b": 3.296, "c": 4.849, "beta": 105.03}, "sites": [["Li", "2a", 0, 0, 0], ["N", "2d", 0, 0.5, 0.5], ["N", "4i", 0.3849, 0, 0.2605]], "relaxed_in": "r²SCAN", "starting_structure": "a calculated one from the Materials Project"}, "ground_state": {"method": "r²SCAN", "program": "dft", "energy_above_hull_meV_per_atom": 52, "magnetic_order": "none"}, "notes_on_the_results": {"notes": ["ε∞ is 2.76 and ε₀ is 9.16, and 1/ε∞ − 1/ε₀, as a mean over directions, is 0.261. The longitudinal polar modes that screen most lie between 47 and 63 meV.", "Electrons, at the zone-boundary point k = (1, 0, −0.5): the conductivity mass is 1.3, and α uses ⟨√m⟩² = 1.8. Summed over the polar modes, α is 5.67, and with a mean phonon of 56 meV the length √(ħ/2mω) is 6.2 Å. The polaron is bound by 352 meV, and its mass is 25. With the band's anisotropy, the coupling is taken to add to the polaron's mass as α = 7.33 would in a round band. By direction and band, the masses run from about 0.58 to 6.3 or more, so one mass stands for them only roughly. The polaron's binding and mass count as no value, since so strongly coupled a carrier may well trap itself and hop, which a large polaron's model doesn't describe. Another valley at a point near k = (0.5, 0.5, −0.5), 0.15 eV further from the gap, is left out.", "Holes, at the zone-boundary point k = (0, 0, 0.5): the conductivity mass is 2.0, and α uses ⟨√m⟩² = 2.5. Summed over the polar modes, α is 6.50, and with a mean phonon of 57 meV the length √(ħ/2mω) is 5.1 Å. The polaron is bound by 424 meV, and its mass is 100. With the band's anisotropy, the coupling is taken to add to the polaron's mass as α = 8.68 would in a round band. By direction and band, the masses run from about 1.1 to 11 or more, so one mass stands for them only roughly. The polaron's binding and mass count as no value, since so strongly coupled a carrier may well trap itself and hop, which a large polaron's model doesn't describe."]}, "run_times": {"this_property": ["r²SCAN DFPT Γ-point phonons, permittivity and Born charges with their ground state (4 atoms, 196 k-points, further k-points of its own for the field's response): 13 s on 4 vCPUs (AMD EPYC).", "r²SCAN single point with band energies, 5 runs (4 atoms, 196 k-points): from 4 s (bands at 1 k-point) to 7 s (bands at 105 k-points) on 4 vCPUs (AMD EPYC), summing to 25 s.", "Together these used 2.5 vCPU-minutes."]}}